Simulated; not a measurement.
{"formula": "V3NiRu4", "space_group": "I4/mmm", "property": "orbital make-up of the electronic states", "method": {"name": "r²SCAN, with Löwdin's projections of the states", "program": "our DFT code", "known_error": "In our tests on 61 crystals, our DFT code and VASP agreed within 0.05 eV on a centre and 1 point on a share nine times in ten, but another choice of orbitals often changes a share by 10 to 60% of itself, and typically moves a centre by 0.1 eV, or by 0.3 for an early metal's d and 0.7 for a metal's p."}, "notes": ["Our DFT code projects the states on free atoms' orbitals, made orthogonal by Löwdin's method, and our own script averages over energy, so counts and shares are approximate.", "A shell's centre is the mean energy of the middle 80% of its filled states, over all its element's atoms, and its marks are the means around their 10% and 90% points. Its count includes its share of the bonds, so a formally empty shell has one too.", "Energies are from the Fermi level, and states are counted down to −12 eV, or −17 for V 3d. A shell may have gaps between its marks, so its centre is a mean and needn't be a level. Weight in a distant band can pull a mark far out, and the centre too.", "Densities of states are of both spins, and are converged to about 5%, except beside narrow peaks and in dips. Those at the Fermi level are averaged over about 0.1 eV, so beside a steep edge they take in its tail.", "The rest of the states lies in shells that aren't named, such as most elements' outer s, or in no orbital, as between the atoms. Most metals' empty p shells aren't projected on, so their neighbours' counts and shares take in part of that weight.", "The remaining notes are on the crystal's structure and ground state.", "r²SCAN can give a metal moments that are too large, or that the real one lacks, and can choose the wrong order."], "structure": {"cell": {"a": 4.214, "c": 11.769}, "sites": [["V", "2a", 0, 0, 0], ["V", "4e", 0, 0, 0.2608], ["Ni", "2b", 0, 0, 0.5], ["Ru", "8g", 0, 0.5, 0.1286]], "relaxed_in": "r²SCAN", "starting_structure": "a calculated one from the Alexandria database"}, "values": {"filled_shells": {"V 3d": {"electrons_per_atom": 3.8, "centre_eV": -2.7, "lower_mark_eV": -4.9, "upper_mark_eV": -0.5}, "Ni 3d": {"electrons_per_atom": 8.8, "centre_eV": -1.66, "lower_mark_eV": -3.9, "upper_mark_eV": -0.3}, "Ru 4d": {"electrons_per_atom": 7.3, "centre_eV": -3.22, "lower_mark_eV": -5.0, "upper_mark_eV": -1.0}}, "states_at_the_fermi_level_per_eV_per_atom": 0.69, "mean_states_per_eV_per_atom_in_ranges_from_the_fermi_level": {"−1.5 to 0 eV": 1.05, "−0.3 to 0 eV": 0.97, "0 to 0.3 eV": 0.36, "0 to 1.5 eV": 1.38}, "shares_at_the_fermi_level_percent": {"Ni 3d": 34, "Ru 4d": 34, "V 3d": 24, "the rest": 8}, "states_at_the_fermi_level_per_eV_per_atom_of_its_element": {"V 3d": 0.45, "Ni 3d": 1.89, "Ru 4d": 0.47}}, "ground_state": {"method": "r²SCAN", "program": "our DFT code", "energy_above_hull_meV_per_atom": 30, "magnetic_order": "ferromagnetic"}, "notes_on_the_results": {"notes": ["Within 1.5 eV of the Fermi level the density of states, per eV and atom and averaged over about 0.1 eV, is highest (2.13) at +1.30 eV. Within 1.5 eV of the Fermi level it is lowest (0.25) at +0.20 eV."]}, "run_times": {"this_property": ["Our DFT code, r²SCAN single point with density of states (8 atoms, 9×9×9 k-mesh, 17×17×17 k-mesh for the density of states, spin-polarised): 58 s on 16 vCPUs (AMD EPYC)."]}}